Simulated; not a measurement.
{"formula": "LiGaO2", "space_group": "Pna2_1", "property": "relaxed structure and ground state", "method": {"name": "r²SCANh", "program": "dft", "in_general": "The crystal is relaxed with density functional theory in a plane-wave PAW code, using r²SCANh, a hybrid of r²SCAN with a tenth of exact exchange, with spin. DFT starts from a learned potential's guess (PET-MAD or PET-OMat) where that lies near the starting structure, and from the starting structure too where the guess goes far. A few collinear magnetic orders are tried wherever a moment survives, and the relaxation keeps the starting symmetry unless such an order lowers it. All this is at 0 K, for perfectly ordered crystals, without zero-point energy, spin–orbit coupling, a Hubbard U or long-range dispersion forces. Here r²SCAN relaxes each crystal first and searches its magnetic orders. r²SCANh then relaxes it again on a coarser k-mesh, and its energy is corrected to the usual mesh by the change that r²SCAN shows between the two. That leaves an error of about 2 meV per atom in an insulator, and up to 20 in a metal. Where both functionals give a crystal no moments and a gap of over 0.15 eV, and r²SCAN shows that the coarser mesh displaces its structure, that is corrected in the same way."}, "structure": {"cell": {"a": 5.383, "b": 6.334, "c": 4.992}, "sites": [["Li", "4a", 0.0821, 0.1243, 0], ["Ga", "4a", 0.083, 0.6261, -0.0042], ["O", "4a", 0.0698, 0.613, 0.626], ["O", "4a", 0.0912, 0.1378, 0.6049]], "relaxed_in": "r²SCANh", "starting_structure": "a measured one from the Crystallography Open Database", "before_relaxation": {"space_group": "Pna2_1", "cell": {"a": 5.395, "b": 6.367, "c": 5.005}, "sites": [["Li", "4a", 0.082, 0.128, 0], ["Ga", "4a", 0.0823, 0.6263, 0.01], ["O", "4a", 0.0682, 0.6117, 0.6405], ["O", "4a", 0.0931, 0.1376, 0.6163]]}}, "values": {"volume_Å3_per_atom": 10.64, "density_g_per_cm3": 4.24, "formation_energy_eV_per_atom": -2.237, "band_gap_eV": 4.9, "least_direct_gap_eV": 4.9, "magnetic_order": "none"}, "measured": ["Measured at an unlisted temperature: a = 5.395 Å, b = 6.367 Å and c = 5.005 Å (Inorganic Materials (USSR) 37, 281, 2001; COD 1526802). The relaxed volume is 1.0% smaller. In the measured cell, the relaxed fractional coordinates put every atom within 0.06 Å of its measured place."], "notes_on_the_results": {"notes": ["Relaxed LiGaO₂: space group Pna2_1, 16 atoms in the primitive cell, 10.64 Å³ per atom, 4.24 g/cm³", "Neighbours: Li has 4 O (1 at 1.96, 1 at 1.97 and 2 at 1.98 Å) [LiO₄ tetrahedron, angles 107 to 116°]. Ga has 4 O (2 at 1.84 and 2 at 1.85 Å) [GaO₄ tetrahedron]. O1 has 2 Ga at 1.84 and 1.85 Å and 2 Li at 1.96 and 1.98 Å. O2 has 2 Ga at 1.84 and 1.85 Å and 2 Li at 1.97 and 1.98 Å. The shortest Li–Ga distance is 3.06 Å, Li–Li 3.08 Å and Ga–Ga 3.10 Å.", "Formation energy: −2.237 eV per atom, from bcc Li (space group Im-3m), α-Ga (space group Cmce) and O₂ molecules.", "Magnetism: no moments.", "r²SCAN had relaxed the crystal to 10.72 Å³ per atom.", "Band gap (r²SCANh): 4.90 eV, direct, at Γ. On this structure r²SCAN's gap is 4.03 eV, and direct."]}, "run_times": {"this_calculation": ["r²SCAN single point, 4 runs (16 atoms): from 3 s (3×3×3 k-mesh) to 19 s (240 k-points) on 4 vCPUs, summing to 52 s.", "r²SCAN relaxation (16 atoms, 54 k-points, 4 steps): 16 s on 4 vCPUs (AMD EPYC).", "r²SCANh relaxation (16 atoms, 3×3×3 k-mesh, 4 steps): 99 s on 16 vCPUs (AMD EPYC).", "r²SCAN single point with band energies (16 atoms, 54 k-points, bands at 93 k-points): 5 s on 16 vCPUs (AMD EPYC).", "r²SCAN single point with band energies (16 atoms, 54 k-points, bands at 4 k-points): 5 s on 4 vCPUs (AMD EPYC).", "r²SCANh single point with band energies (16 atoms, 36 k-points, bands at 1 k-point): 20 s on 16 vCPUs (AMD EPYC).", "Together these used 38 vCPU-minutes."]}}